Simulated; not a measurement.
{"film": "amorphous In–Ga–Zn oxide (In:Ga:Zn = 10:1:1)", "defect": "an oxygen vacancy", "method": "Plane-wave PAW DFT in VASP 6.6.1, with the potentials In_d, Ga_d_GW, Zn, O and H, at 450 eV, in a periodic amorphous cell of about 72 metal atoms, made self-consistent at the one k-point (¼, ¼, ¼). Each run begins with a rough one in PBEsol, which in a charged cell gives a BRMIX warning, as it starts from neutral atoms. Every run is a single point at a structure that r²SCAN relaxed in our DFT code, in a cell that a learned potential had quenched. A defect's structure is a minimum from a search about one site. It needn't be the lowest there, nor its charge the stable one. The cell has one defect for about 100 O, and a uniform background cancels any charge. Its O are matched to the perfect film's by the least movement, which also names any vacant site, and a distance from the defect is from the nearest of that site and its H. The O K edge is the absorption of X-rays by one O's 1s electron, in the dipole approximation, as the mean of three polarisations. The cell is made self-consistent, without spin, with a whole 1s electron or half of one taken from that O and from the cell, in the meta-GGA r²SCAN or LAK. With that density held, the empty levels are found at four special k-points. A line's energy is its level, plus the cost in total energy of the whole hole in the same functional, plus one constant for each method, which puts crystalline ZnO's highest peak at 537.6 eV, the median of seven published spectra, which span 1.1 eV. Lines are Gaussians, 1 eV wide at half height, and there are no vibrations or excitations of a second electron. Everything is for 528 to 548 eV. The edge is where the cross-section first reaches 0.25 Mb, the mean energy is weighted by it, and a peak is a maximum that stands out by 3% of the highest. An initial-state shift is the depth of r²SCAN's 1s level with no hole, less the mean in the perfect cell. For that, the levels of the half of the atoms that lie furthest from the defect are aligned with the perfect cell's. The O is the hydroxyl's, or at a vacancy the one within 4 Å whose level the vacancy changes most, up or down. It's compared with the O at the same site of the perfect film. A film's spectrum would be the mean over all its O. In, Ga and Zn count as bonded to O within 2.65, 2.35 and 2.5 Å, and to H within 2.45, 2.2 and 2.25, and H to O within 1.3.", "film's_making": "The film is modelled by 7 cubic, periodic and stoichiometric cells of 177 atoms, with no surface and no hydrogen of their own. A learned potential cooled each from a melt, at 30 K/ps from 1,900 to 700 K, at no pressure. Most compositions were cooled more slowly, but those like this one then tend to crystallise. 1 more of this film's cells was dropped for beginning to crystallise. r²SCAN relaxed the cells to zero pressure, though a cube keeps a shear stress of about 1 GPa, and aged them: it put a vacancy (neutral, and +2) or a proton at each O, or a hydride beside each metal atom, relaxed, undid that and relaxed again, and kept any form that was over 0.04 eV lower with no O–O or metal–metal bond. A wider search can still find lower ones. A sputtered or ALD film isn't made so, and its structure may differ.", "known_errors": "At three sites in r²SCAN with a whole hole, a 3×3×3 mesh in place of the four k-points changed the cross-section by 1% on average, and moved the edge and peaks by at most 0.1 eV, though a faint peak can come or go. No larger cell was tried, and no second code has repeated a spectrum.", "lab_check": "Six measured peaks of crystalline β-Ga₂O₃, In₂O₃ and Mg(OH)₂ were compared with our nearest ones. On the scale that we had fixed beforehand, from the highest peaks of ZnO and MgO, r²SCAN's with a whole hole were 1.0 eV off on average, or 30% of the peaks' spacing, which misses our bar of 15%. That matched different peaks of MgO, so after seeing the spectra we set the scale here on ZnO alone. On it the miss is 0.5 eV (15%) with a whole hole in either functional, which is no fresh test. Half a hole does as well on the oxides, but gives no separate first peak in the hydroxide. The heights weren't checked, and we found no measured spectrum of a film like these or of a defect.", "series": "O K edges: oxygen vacancies in amorphous In–Ga–Zn oxide (In:Ga:Zn = 10:1:1)", "cell": {"name": "cell 7, site 121", "atoms_with_no_defect": "In60 Ga6 Zn6 O105", "side_Å": 13.43, "film's_density_g/cm³": 6.57}, "charge": "0", "metals_about_the_vacant_site_in_the_perfect_film": "In4", "atoms_within_4_Å_of_the_defect_or_described_below,_by_their_numbers_in_this_cell,_xyz_in_Å": "the vacant site: 0.00 0.00 0.00; In 41: -0.18 -0.80 1.30; In 49: 1.85 0.01 -0.53; In 48: -0.45 -1.54 -1.78; In 24: -1.88 1.68 -0.49; O 84: -2.18 -0.03 1.40; O 82: -1.93 0.04 -1.76; O 130: -1.07 -2.47 0.00; O 113: -0.13 2.30 -1.42; O 83: 1.07 -0.19 -2.58; O 124: 0.08 0.69 2.73; O 102: 0.66 -2.42 2.37; O 157: 2.87 1.78 -0.84; O 146: 3.11 -1.66 -0.55; O 78: -1.97 2.72 1.29; In 54: 0.21 1.58 -3.38; In 5: -1.82 1.45 2.98; O 125: 1.07 -3.10 -2.04", "about_this_form": ["The film doesn't go back once this defect is undone, so its changes include a lasting rearrangement."], "O": "atom 130", "is": "the most changed O within 4 Å", "neighbours_(and_how_many_O_each_metal_has)": "In at 2.11 Å (5 O), In at 2.20 Å (5 O), In at 2.21 Å (5 O), In at 2.30 Å (4 O)", "from_the_defect_Å": 2.7, "in_the_perfect_film": "In at 2.12 Å (6 O), In at 2.18 Å (6 O), In at 2.20 Å (6 O), In at 2.30 Å (6 O)", "moved_from_there_Å": 0.42, "initial-state_shift_in_r²SCAN_eV": 0.29, "of_which_the_change_from_the_perfect_film_eV": 0.53, "absorption_in_the_perfect_film": {"cross-section_in_Mb_at_every_0.5_eV_from_528_eV": {"r²SCAN, whole hole": "0.00 0.00 0.00 0.00 0.01 0.03 0.08 0.18 0.37 0.69 1.05 1.21 1.01 0.66 0.50 0.47 0.48 0.52 0.60 0.69 0.78 0.88 0.87 0.76 0.67 0.61 0.52 0.47 0.47 0.39 0.29 0.27 0.30 0.32 0.31 0.29 0.30 0.29 0.27 0.26 0.28", "r²SCAN, half a hole": "0.00 0.00 0.00 0.01 0.03 0.07 0.12 0.22 0.38 0.66 1.03 1.31 1.15 0.78 0.57 0.53 0.57 0.62 0.66 0.72 0.87 1.05 1.09 0.97 0.87 0.79 0.69 0.67 0.61 0.46 0.38 0.38 0.38 0.36 0.36 0.35 0.34 0.31 0.29 0.30 0.32", "LAK, whole hole": "0.00 0.00 0.00 0.00 0.01 0.04 0.08 0.18 0.36 0.68 1.04 1.19 0.99 0.66 0.51 0.45 0.46 0.50 0.57 0.64 0.73 0.83 0.83 0.74 0.65 0.59 0.50 0.45 0.46 0.41 0.31 0.28 0.30 0.32 0.31 0.29 0.29 0.28 0.26 0.26 0.28"}, "peaks_in_eV_(and_Mb)": {"r²SCAN, whole hole": "533.4 (1.21), 538.7 (0.89), 544.5 (0.32)", "r²SCAN, half a hole": "533.6 (1.32), 538.8 (1.10)", "LAK, whole hole": "533.4 (1.19), 538.7 (0.85), 544.5 (0.32)"}, "edge_eV": {"r²SCAN, whole hole": 531.73, "r²SCAN, half a hole": 531.6, "LAK, whole hole": 531.73}, "mean_energy_eV": {"r²SCAN, whole hole": 538.23, "r²SCAN, half a hole": 538.4, "LAK, whole hole": 538.23}}, "absorption_with_the_defect": {"cross-section_in_Mb_at_every_0.5_eV_from_528_eV": {"r²SCAN, whole hole": "0.00 0.00 0.00 0.00 0.01 0.04 0.12 0.30 0.58 0.87 1.06 0.99 0.82 0.72 0.64 0.61 0.68 0.72 0.69 0.62 0.56 0.56 0.57 0.55 0.48 0.46 0.47 0.46 0.42 0.34 0.29 0.30 0.33 0.33 0.32 0.33 0.34 0.34 0.32 0.32 0.34", "r²SCAN, half a hole": "0.00 0.00 0.00 0.01 0.04 0.08 0.20 0.41 0.63 0.83 1.00 1.05 1.04 0.90 0.73 0.73 0.85 0.91 0.83 0.72 0.70 0.72 0.73 0.66 0.61 0.61 0.61 0.56 0.46 0.37 0.37 0.40 0.39 0.38 0.38 0.38 0.37 0.34 0.34 0.35 0.38", "LAK, whole hole": "0.00 0.00 0.00 0.00 0.01 0.04 0.13 0.32 0.58 0.87 1.06 0.96 0.79 0.70 0.64 0.63 0.68 0.68 0.63 0.57 0.52 0.53 0.54 0.52 0.46 0.44 0.46 0.45 0.41 0.34 0.30 0.32 0.34 0.33 0.32 0.32 0.33 0.33 0.31 0.32 0.33"}, "peaks_in_eV_(and_Mb)": {"r²SCAN, whole hole": "533.1 (1.07), 536.5 (0.72)", "r²SCAN, half a hole": "533.7 (1.06), 536.4 (0.91), 538.9 (0.74), 543.5 (0.40)", "LAK, whole hole": "533.0 (1.06), 536.2 (0.68)"}, "edge_eV": {"r²SCAN, whole hole": 531.38, "r²SCAN, half a hole": 531.13, "LAK, whole hole": 531.35}, "mean_energy_eV": {"r²SCAN, whole hole": 538.08, "r²SCAN, half a hole": 538.1, "LAK, whole hole": 538.06}}, "change_from_the_perfect_film_eV": {"edge": {"r²SCAN, whole hole": -0.34, "r²SCAN, half a hole": -0.47, "LAK, whole hole": -0.39}, "mean energy": {"r²SCAN, whole hole": -0.14, "r²SCAN, half a hole": -0.3, "LAK, whole hole": -0.17}}, "run_times": ["r²SCAN ground state, with core levels and field gradients, in VASP, 2 runs (176 to 177 atoms): 569 to 959 s each on 16 vCPUs (AMD EPYC, Intel Xeon).", "r²SCAN single point with a core hole, and its absorption at that density, in VASP, 2 runs (176 to 177 atoms): 2,326 to 4,099 s each on 16 vCPUs (Intel Xeon).", "r²SCAN single point with half a core hole, and its absorption at that density, in VASP, 2 runs (176 to 177 atoms): 3,338 to 3,498 s each on 16 vCPUs (AMD EPYC).", "LAK single point with a core hole, and its absorption at that density, in VASP, 2 runs (176 to 177 atoms): 1,198 to 2,866 s each on 16 vCPUs (AMD EPYC).", "LAK ground state, with core levels and field gradients, in VASP, 2 runs (176 to 177 atoms): 719 to 810 s each on 16 vCPUs (AMD EPYC)."]}